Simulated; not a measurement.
{"formula": "AgBi2Se3Cl", "space_group": "P2_1/m", "property": "Seebeck coefficient against doping and temperature", "of": {"carriers": "holes"}, "method": {"name": "Boltzmann equation at a constant relaxation time, on HSE06's bands with spin–orbit coupling, as our own script fitted them to its levels and r²SCAN's", "program": "The DFT code and BoltzTraP2 26.3.1", "known_error": "In our tests on 16 doped crystals with gaps under 1 eV in r²SCAN, it missed 66 measured coefficients by 20 μV/K in the median, and nine in ten by under 70. Our checks add no k-points between the lines that a note describes, so a value can occasionally be off by several times what they show, above all where many bands cross near an edge, as in a supercell."}, "notes": ["Each mass is that of one parabolic band with as many holes and the same conductivity or Seebeck coefficient. Those are of the holes alone, and count the undoped crystal's own among them.", "The values without an axis are for grains of all orientations side by side. In so low a symmetry the axes are the conductivity's principal ones, which are found anew at each doping and temperature.", "While one sign of carrier conducts, the coefficient depends on how the relaxation time changes with energy, and not on its length. The second set of values has scattering in proportion to the density of states, which in doped crystals missed measurements by more, nearly always falling short, and sometimes had the wrong sign.", "The highest power factor is sought among the dopings of 10¹⁷ to 10²¹ per cm³ that give the coefficient the carriers' own sign, and leave the Fermi level within 0.5 eV of the gap.", "Doping only moves the Fermi level in the static crystal's bands, which is crude at 10²¹ per cm³. Phonon drag and polarons are left out, and whether the crystal can be so doped or so heated isn't calculated.", "The remaining notes are on the crystal's structure and ground state.", "r²SCAN+rVV10 puts Cu's and Ag's filled d levels too high, so such a compound's gap is typically 0.6 to 1.1 eV too narrow, and can close.", "With spin–orbit coupling a gap in r²SCAN+rVV10 is usually too narrow, so it needn't be nearer the real one than the gap without."], "caution": "Some of these results are doubtful; see the notes after them.", "structure": {"cell": {"a": 8.025, "b": 4.105, "c": 11.145, "beta": 104.13}, "sites": [["Ag", "2e", 0.0488, 0.25, 0.4136], ["Bi", "2e", 0.1912, 0.25, 0.9329], ["Bi", "2e", 0.5334, 0.25, 0.3425], ["Se", "2e", 0.0458, 0.25, 0.151], ["Se", "2e", 0.2024, 0.25, 0.6649], ["Se", "2e", 0.69, 0.25, 0.5884], ["Cl", "2e", 0.5948, 0.25, 0.9021]], "relaxed_in": "r²SCAN+rVV10", "starting_structure": "a measured one from the Crystallography Open Database"}, "values": {"net_doping_per_cm3": [1e+18, 1e+19, 1e+20, 1e+21], "seebeck_coefficient_microvolt_per_K": {"300 K": [627, 430, 240, 74], "600 K": [703, 508, 310, 120], "900 K": [300, 528, 345, 150]}, "seebeck_coefficient_with_scattering_by_density_of_states_microvolt_per_K": {"300 K": [542, 348, 178, 67], "600 K": [640, 468, 277, 106], "900 K": [-242, 420, 319, 130]}, "seebeck_coefficient_by_axis_microvolt_per_K": {"best conducting": {"300 K": [623, 426, 240, 77], "600 K": [711, 514, 317, 124], "900 K": [139, 540, 353, 156]}, "second": {"300 K": [627, 430, 242, 75], "600 K": [704, 510, 313, 122], "900 K": [423, 519, 347, 151]}, "third": {"300 K": [632, 434, 236, 67], "600 K": [693, 496, 299, 110], "900 K": [417, 521, 333, 137]}}, "conductivity_over_relaxation_time_1e18_per_ohm_m_s": {"300 K": [0.049, 0.49, 4.8, 45], "600 K": [0.046, 0.46, 4.6, 43], "900 K": [0.1, 0.44, 4.3, 40]}, "conductivity_over_relaxation_time_by_axis_1e18_per_ohm_m_s": {"best conducting": {"300 K": [0.052, 0.52, 5.2, 51], "600 K": [0.05, 0.5, 5.0, 49], "900 K": [0.13, 0.49, 4.8, 47]}, "second": {"300 K": [0.051, 0.51, 5.0, 48], "600 K": [0.048, 0.48, 4.8, 46], "900 K": [0.1, 0.47, 4.5, 43]}, "third": {"300 K": [0.044, 0.44, 4.4, 37], "600 K": [0.04, 0.4, 3.9, 34], "900 K": [0.074, 0.36, 3.5, 31]}}, "undoped_seebeck_coefficient_microvolt_per_K": {"600 K": 5, "900 K": 51}, "undoped_seebeck_coefficient_with_scattering_by_density_of_states_microvolt_per_K": {"600 K": -595, "900 K": -357}, "undoped_seebeck_coefficient_by_axis_microvolt_per_K": {"best conducting": {"600 K": -226, "900 K": -122}, "second": {"600 K": 244, "900 K": 204}, "third": {"600 K": 198, "900 K": 221}}, "undoped_conductivity_over_relaxation_time_1e18_per_ohm_m_s": {"600 K": 0.0035, "900 K": 0.093}, "undoped_conductivity_over_relaxation_time_by_axis_1e18_per_ohm_m_s": {"best conducting": {"600 K": 0.0051, "900 K": 0.13}, "second": {"600 K": 0.003, "900 K": 0.084}, "third": {"600 K": 0.0025, "900 K": 0.061}}, "undoped_carriers_of_each_sign_per_cm3": {"600 K": 3.5e+16, "900 K": 1.1e+18}, "fermi_level_below_the_valence_band_top_eV": {"300 K": [-0.11, -0.05, 0.02, 0.13], "600 K": [-0.29, -0.17, -0.05, 0.12], "900 K": [-0.45, -0.31, -0.12, 0.1]}, "conductivity_mass_in_electron_masses": {"300 K": [0.58, 0.58, 0.58, 0.62], "600 K": [0.61, 0.61, 0.62, 0.65], "900 K": [0.66, 0.66, 0.66, 0.7]}, "seebeck_mass_in_electron_masses": {"300 K": [2.8, 2.8, 2.9, 2.5], "600 K": [2.6, 2.6, 2.6, 2.2], "900 K": [2.3, 2.3, 2.3, 2.0]}, "highest_power_factor_over_relaxation_time_1e10_W_per_m_K2_s": {"300 K": 35, "600 K": 69, "900 K": 93}, "doping_at_that_power_factor_per_cm3": {"300 K": 3e+20, "600 K": 5e+20, "900 K": 7e+20}, "seebeck_coefficient_at_that_power_factor_microvolt_per_K": {"300 K": 147, "600 K": 169, "900 K": 179}, "gap_of_these_bands_eV": 0.81}, "ground_state": {"method": "r²SCAN+rVV10", "program": "dft", "energy_above_hull_meV_per_atom": 0, "magnetic_order": "none"}, "notes_on_the_results": {"notes": ["The bands are r²SCAN's, corrected by a fit to HSE06's own levels at 36 k-points. Near the edges the fit misses a point that is left out of it by about 4 meV, on average.", "The bands have a gap of 0.81 eV. HSE06 was made self-consistent on a thin k-mesh, which can widen a narrow gap by about 0.05 eV.", "Within 0.3 eV of their top, the valence bands have maxima at a point near k = (0.46, 0.18, 0.06) (2 valleys), at a point near k = (0.1, 0, −0.08) (2 valleys, 0.01 eV lower), at the zone-boundary point k = (0, 0.5, 0) (one valley, 0.09 eV lower) and at a point near k = (0.48, 0.18, −0.03) (2 valleys, 0.12 eV lower). Here k is in the reciprocal axes of the conventional cell. Valleys with a barrier of under 15 meV between them count as one. Where two bands cross, the interpolation can make the crossing look like a valley.", "The sums count the calculated bands' states within 1.2 eV of the band edges, with BoltzTraP2's limit on the Fermi function's argument (fd._FD_XMAX) set to 60. For the second set, our script finds the mean squared velocity at each energy in bins of 0.005 meV, on up to eight randomly shifted k-meshes.", "BoltzTraP2 interpolated the bands from 1,303 k-points that symmetry leaves distinct, and misses further points near the edges by about 1 meV. The crystal's lattice planes lie up to 10.8 Å apart, so each k-point near a band edge was put on a line of 12 across the zone, at right angles to those planes. As a check, the sums were repeated with lines of half as many, and with a Fourier series that is smoother from one line to the next, each time with other random shifts. That changes the given tables of Seebeck coefficients and conductivities by 1% or less, with a coefficient's size taken as at least 86 μV/K and at most 500.", "The undoped crystal's own electrons and holes change the coefficient by 10 μV/K or more up to 10¹⁹ per cm³ at 900 K, and the second set's often at heavier doping and lower temperature too. Those values hang on the gap, and on giving electrons and holes the same relaxation time.", "The undoped values hang on the gap, and the coefficient above all on the assumption that electrons and holes have the same relaxation time. At 600 and 900 K the two sets disagree even in its sign, so the bands alone don't settle it. At 600 K they hold only for a perfect crystal, since a real one's defects can outnumber so few carriers. At 300 K so few carriers cross the gap that they aren't given."]}, "run_times": {"this_property": ["r²SCAN single point (14 atoms, 30 k-points): 15 s on 4 vCPUs (AMD EPYC).", "r²SCAN single point (14 atoms, 120 k-points): 10 s on 16 vCPUs (AMD EPYC).", "r²SCAN single point with band energies, 2 runs (14 atoms, 70 k-points): 16 s (bands at 79 k-points) and 20 s (bands at 134 k-points) on 16 vCPUs (AMD EPYC).", "r²SCAN single point with band energies, 3 runs (14 atoms, 70 k-points): from 20 s (bands at 5 k-points) to 22 s (bands at 10 k-points) on 4 vCPUs (AMD EPYC), summing to 63 s.", "r²SCAN+SOC single point with band energies, 12 runs (14 atoms, 60 k-points): from 15 s (bands at 6 k-points) to 1.8 min (bands at 60 k-points) on 16 vCPUs, summing to 12 min.", "Gaussian-process model of a hybrid's correction to the bands, 3 runs: 2 to 3 s each on 4 vCPUs (AMD EPYC), summing to 7 s.", "HSE06+SOC single point with band energies, 4 runs (14 atoms, 12 k-points, light settings): from 1.9 min (bands at 6 k-points) to 2.2 min (bands at 9 k-points) on 32 vCPUs (Intel Xeon), summing to 8.4 min.", "r²SCAN+SOC single point with band energies, 11 runs (14 atoms, 60 k-points): from 66 s (bands at 73 k-points) to 3.1 min (bands at 74 k-points) on 16 vCPUs (Intel Xeon), summing to 19 min.", "BoltzTraP2, band interpolation and Boltzmann transport, 3 runs (14 atoms, 9 bands): from 19 s (1,138 irreducible k-points) to 24 s (1,303 irreducible k-points) on 4 vCPUs, summing to 62 s.", "BoltzTraP2, band interpolation and search for valleys (14 atoms, 9 bands, 505 irreducible k-points): 7 s on 4 vCPUs (Intel Xeon).", "Together these used 13 vCPU-hours."]}}